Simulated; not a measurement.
{"property": "adsorption energy", "adsorbate": "benzaldehyde", "adsorbate_name": "benzaldehyde", "adsorbate_formula": "C7H6O", "surface": "bare Ru(0001)", "series": ["Adsorption of aldehydes and ketones on bare Ru(0001), changing the groups on the carbonyl", "Adsorption of substituted benzenes on bare Ru(0001), changing the substituent", "Adsorption of benzaldehyde on the close-packed faces of bare metals, changing the metal", "Adsorption of benzaldehyde on the metals, nitrides and oxides that meet in selective deposition, changing the surface", "Adsorption of benzaldehyde on Ru(0001), changing how the surface is ended"], "definition": "The energy of the slab with one adsorbate, less those of the relaxed clean slab and the free adsorbate, so that a negative one means binding. It has no zero-point, thermal or spin–orbit term.", "method": "Plane-wave PAW DFT, with a dipole correction and Gaussian smearing of 0.2 eV, extrapolated to none. r²SCAN+rVV10 relaxed the slabs at a cutoff of 570 eV with a shifted 2×2 mesh, and their energies are single points with a shifted 3×3 mesh. rev-vdW-DF2 and vdW-DF2 each relaxed the lowest structure and its references again, with no search of its own (so a looser form may be lower in it) and with the slab scaled to its own lattice, at 510 eV (570 for vdW-DF2). The free adsorbate is in a box, at Γ with 0.01 eV of smearing, relaxed from a conformer that the learned potential OrbMol chose. The DFT code's cutoffs are the middle of a smooth edge, and its single points have its search for lower electronic states. The slab's runs have no spin.", "slab": "The slab was cut from the bulk crystal, with 4 atomic layers. The lowest 2 are held at the bulk's places. Its cell has 64 Ru, and one adsorbate on one side, which is 0.99 per nm².", "search": "The learned potential PET-MAD with D3 and another learned potential proposed poses from 240 starts and 64 further moves. DFT took a few steps in 7 trials, and went on to relax 2. The search was for the whole molecule, and didn't look for its reactions, whose products may lie much lower. Starts were put in contact, so a barrier may lie between the gas and a structure here.", "known_errors": "Against 16 measured energies of NH₃ and small organic molecules on Cu, Ag, Au and Pt, r²SCAN+rVV10 failed our check. It missed them by 0.22 eV on average (31% of their mean), always binding too strongly, and changes between like cases by 0.22 eV (42%). The other methods' errors in the energies were 11% in rev-vdW-DF2, 34% in vdW-DF2 and 55% in RPBE (4 cases). Against the RPA on its own structures, on Cu, Ru, Mo and TiN, r²SCAN+rVV10 bound molecules more strongly by 0.42 eV on average (44%, in 38 cases), and atoms and radicals by 0.45 eV (12%, in 17). rev-vdW-DF2 did so by 21% and 13%. In 70 random cases, two searches that were at least as thorough as this one differed by over 0.05 eV in five (by up to 1.2 eV, or about 50%), and in a sixth only one of them found a minimum with the molecule whole. So a lower structure is missed in a few per cent or more. In 25 cases, 1.3 to 2 times the area moved the energy by 0.02 eV on average (1%), and 0.19 at most. On ten metallic faces two more held layers moved CO's and O's energies by 0.06 eV on average (2%), and by 0.13 at most.", "adsorption_energy_eV": {"r²SCAN+rVV10": -3.84, "rev-vdW-DF2": -3.41, "vdW-DF2": -1.29}, "agreement": "The 3 functionals agree on the sign. They span 2.55 eV, or 66% of r²SCAN+rVV10's value.", "log10_of_the_desorption_rate_per_s": {"about": "Only an estimate, which takes the binding energy for the barrier. Its prefactor of 1e16 per second is assumed, and could be off by two or three powers of ten. Each 0.1 eV of error in the energy is about another, and r²SCAN+rVV10 mostly binds too strongly, so the true rate is probably higher, and may lie outside the range. A reaction may come first.", "150 °C": {"r²SCAN+rVV10": -30, "range_over_the_functionals": [-30, 1]}, "300 °C": {"r²SCAN+rVV10": -18, "range_over_the_functionals": [-18, 5]}}, "in_r²SCAN+rVV10": {"geometry": {"about": "A bond here is a distance within 0.4 Å of the sum of two covalent radii, or 0.3 Å with H.", "binding": "7 of its C are each bonded to 1 Ru of the surface; its O is bonded to 2 Ru of the surface.", "bonds_to_the_surface": {"adsorbate C (which had bonds to 2 C and 1 H) to surface Ru": {"ang": [2.13, 2.19, 2.22, 2.32, 2.45], "bond_index_ICOBI": [0.4, 0.43, 0.36, 0.3, 0.19]}, "adsorbate C (which had bonds to 1 C, 1 H and 1 O) to surface Ru": {"ang": [2.15], "bond_index_ICOBI": [0.45]}, "adsorbate O (which had bonds to 1 C) to surface Ru": {"ang": [2.19, 2.4], "bond_index_ICOBI": [0.3, 0.2]}, "adsorbate C (which had bonds to 3 C) to surface Ru": {"ang": [2.51], "bond_index_ICOBI": [0.13]}}, "height_of_its_lowest_O_over_the_outermost_Ru_ang": 1.85, "its_most_changed_bonds_free_and_adsorbed_ang": {"C–O": [[1.209, 1.362]], "C–C": [[1.39, 1.455], [1.395, 1.459], [1.384, 1.434], [1.397, 1.445]], "C–H": [[1.113, 1.091], [1.083, 1.093], [1.083, 1.086], [1.083, 1.085]]}, "largest_move_in_the_slab_but_for_H_ang": {"Ru": 0.11}, "shortest_distance_to_its_periodic_images_ang": 5.01}, "parts_of_the_energy_eV": {"straining_the_slab": 0.27, "straining_the_adsorbate": 1.88, "between_its_periodic_images_without_the_slab": -0.02, "joining_the_two_in_those_shapes": -5.97}, "rVV10's_term_within_the_whole_eV": -0.93, "bader_charges_e": {"net_on_the_adsorbate's_atoms": -0.91, "at_its_closest_bonds_before_and_after": {"adsorbate C (which had bonds to 1 C, 1 H and 1 O)": [1.07, 0.5], "adsorbate C (which had bonds to 2 C and 1 H)": [0.0, -0.12], "adsorbate O (which had bonds to 1 C)": [-1.16, -1.08], "adsorbate C (which had bonds to 3 C)": [-0.03, -0.08]}}, "dipole_of_the_free_adsorbate_debye": 3.53, "work_function_clean_and_covered_eV": [5.15, 4.22], "d_band_centre_of_the_clean_site_from_the_fermi_level_eV": {"Ru": -1.59}, "other_relaxed_structures": [{"binding": "6 of its C are each bonded to 1 Ru of the surface; its O is bonded to 1 Ru of the surface.", "closest_bonds": ["adsorbate C (which had bonds to 3 C) to surface Ru, 2.12 Å", "adsorbate C (which had bonds to 2 C and 1 H) to surface Ru, 2.16 Å"], "energy_from_the_same_zero_eV": -3.77}], "structure": {"about": "In Å, from the slab's nearest atom, with z along the outward normal.", "cell_ang": [[10.788, 0.0, 0.0], [-5.394, 9.343, 0.0], [0.0, 0.0, 27.0]], "adsorbate": ["O -2.52 1.80 1.86", "C -2.64 0.46 2.04", "C -1.48 -0.40 2.10", "C -0.13 0.13 2.12", "C 0.99 -0.76 2.11", "C 0.84 -2.19 2.18", "C -0.51 -2.71 2.23", "C -1.65 -1.85 2.22", "H -3.53 0.14 2.58", "H 0.00 1.15 2.47", "H 1.96 -0.34 2.37", "H 1.63 -2.76 2.67", "H -0.65 -3.72 2.58", "H -2.60 -2.22 2.58"], "nearest_atoms_of_the_slab": ["Ru 0.00 0.00 0.00", "Ru -2.75 -0.08 -0.04", "Ru -1.43 2.29 0.03", "Ru 1.31 -2.40 0.05", "Ru -1.40 -2.44 0.10", "Ru -4.02 2.29 0.05", "Ru 2.70 -0.03 0.01", "Ru -0.05 -4.76 0.00", "Ru -4.12 -2.43 -0.01", "Ru 1.35 2.32 -0.01", "Ru -5.45 -0.08 -0.01", "Ru -2.72 4.64 -0.01", "Ru -2.74 -4.75 0.00", "Ru 4.03 -2.40 0.00"]}}, "as_the_other_functionals_relaxed_it": {"rev-vdW-DF2": {"lattice_longer_by_percent": 0.5, "bond_from_its_C_to_Ru_ang": 2.14}, "vdW-DF2": {"lattice_longer_by_percent": 3.6, "binding": "Its O is bonded to 1 Ru of the surface; 5 of its C are each bonded to 1 Ru of the surface.", "bond_from_its_O_to_Ru_ang": 2.16}}, "orbital_levels_from_the_vacuum_eV": {"about": "An empty level within 1.2 eV of the vacuum is left out.", "r²SCAN+rVV10": {"free_adsorbate": {"highest_filled": -6.21, "lowest_empty": -2.72}}}, "runs_below": "They are those on the slab with its adsorbate, and any that ran out of memory. The references' had like inputs, and are left out with their warnings. The first steps were stopped after six on purpose, which the DFT code can call a failure.", "run_times": ["relaxations with a learned potential, and not DFT (78 atoms): 28 s on one shared H100.", "search for poses with the learned potential PET-MAD-S 1.6.0 and D3 (78 atoms): 1,181 s on 16 vCPUs (AMD EPYC).", "r²SCAN+rVV10 first steps from several poses in the DFT code, 2 runs (78 atoms): 521 to 825 s each on 8 vCPUs (AMD EPYC).", "r²SCAN+rVV10 relaxation (78 atoms): 244 s on 8 vCPUs (AMD EPYC).", "r²SCAN+rVV10 single point, 2 runs (78 atoms): 478 to 848 s each on 8 vCPUs (AMD EPYC).", "rev-vdW-DF2 relaxation (78 atoms): 327 s on 8 vCPUs (AMD EPYC).", "rev-vdW-DF2 single point (78 atoms): 117 s on 8 vCPUs (AMD EPYC).", "vdW-DF2 relaxation (78 atoms): 364 s on 8 vCPUs (AMD EPYC).", "vdW-DF2 single point (78 atoms): 159 s on 8 vCPUs (AMD EPYC)."]}